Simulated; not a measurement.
{"formula": "Rb6Pd2O5", "space_group": "Cm", "property": "relaxed structure and formation energy", "method": {"name": "r²SCAN", "program": "dft", "known_error": "On oxides and halides in our tests, it missed measured formation enthalpies by 0.07 eV per atom and volumes by 1% on average. Its competing phases and elements may have used any of our builds. Put on one zero, their energies agreed within 0.13 meV per atom in nine of ten, but about one magnetic run in fifty ended in another state."}, "notes": ["The hull is built from a list of measured and predicted phases of these elements, in the same method. Most of those were relaxed by a learned potential and then loosely by DFT, which in a few left the potential's cell as it was.", "In our tests the cohesive energies of 22 transition metals missed by 0.4 eV per atom on average, and a compound carries its elements' errors in proportion.", "A label such as Rb1 counts that element's sites, in the structure's order.", "The formation energy is relative to bcc Rb, fcc Pd (ferromagnetic in r²SCAN, unlike the real metal; the moments lower that metal by about 10 meV per Pd atom) and O₂ molecules.", "Our list of phases has no other structure of this formula, so none was compared."], "caution": "Some of these results are doubtful; see the notes after them.", "structure": {"cell": {"a": 7.13, "b": 11.944, "c": 6.957, "beta": 90.43}, "sites": [["Rb", "2a", 0, 0, 0], ["Rb", "2a", 0.3241, 0, 0.6001], ["Rb", "4b", 0.1437, 0.2612, 0.3304], ["Rb", "4b", 0.1778, 0.2882, 0.8337], ["Pd", "2a", 0.4555, 0, 0.123], ["Pd", "2a", 0.8639, 0, 0.5032], ["O", "2a", 0.681, 0, 0.2916], ["O", "4b", 0.3815, 0.1586, 0.0759], ["O", "4b", 0.4951, 0.3748, 0.633]], "relaxed_in": "r²SCAN", "before_relaxation": {"source": "a calculated one from the Open Quantum Materials Database", "space_group": "Cm", "cell": {"a": 7.1, "b": 12.086, "c": 6.972, "beta": 90.54}, "sites": [["Rb", "2a", 0, 0, 0], ["Rb", "2a", 0.3193, 0, 0.5947], ["Rb", "4b", 0.1485, 0.2646, 0.3071], ["Rb", "4b", 0.1653, 0.2927, 0.809], ["Pd", "2a", 0.4485, 0, 0.1072], ["Pd", "2a", 0.8669, 0, 0.4951], ["O", "2a", 0.6643, 0, 0.2967], ["O", "4b", 0.3568, 0.1519, 0.0402], ["O", "4b", 0.4839, 0.3613, 0.5967]]}}, "values": {"formation_energy_eV_per_atom": -0.981, "energy_above_hull_meV_per_atom": 123, "cohesive_energy_eV_per_atom": 3.05, "band_gap_eV": 0.75, "gap_is_direct": true, "least_direct_gap_eV": 0.75, "density_g_per_cm3": 4.52, "volume_Å3_per_atom": 22.79, "magnetic_order": "none", "dimensions_of_bonding": 3, "is_polar": true, "nearest_neighbours_Å": {"Pd–O": 1.96, "Rb–O": 2.7}, "neighbours": {"Rb1": "5 O (2 at 2.96, 1 at 3.06 and 2 at 3.35 Å) and 1 Pd at 3.35 Å", "Rb2": "3 O (2 at 2.79 and 1 at 3.34 Å, the nearest two 65° apart) and 1 Pd at 3.34 Å [RbO₃, with angles of 65 and 134°; 2 more O at 3.83 Å]", "Rb3": "5 O (4 at 2.74 to 2.88 and 1 at 3.53 Å), 2 Pd at 3.46 and 3.47 Å and 4 Rb (1 at 3.48, 1 at 3.52 and 2 at 3.57 Å)", "Rb4": "4 O at 2.70 to 2.86 Å [RbO₄, with angles of 95 to 145°]", "Pd1 and Pd2": "3 O at 1.96 to 1.99 Å [PdO₃, flat, with angles of 98, 108, 131 and 144°]", "O1": "2 Pd at 1.96 and 1.98 Å (168° apart) and 4 Rb (2 at 2.88, 1 at 3.06 and 1 at 3.34 Å)", "O2": "1 Pd at 1.99 Å and 5 Rb (4 at 2.70 to 2.79 and 1 at 3.35 Å)", "O3": "1 Pd at 1.98 Å and 6 Rb (5 at 2.72 to 2.96 and 1 at 3.53 Å)"}, "shortest_distances_of_other_pairs_Å": {"Pd–Pd": 3.92}, "lowest_mixture_of_other_formulas": [{"formula": "Rb2PdO2", "space_group": "Immm", "share_of_atoms": 0.769, "formation_energy_eV_per_atom": -1.117, "structure_is_by_analogy": true}, {"formula": "Rb2O", "space_group": "Fm-3m", "share_of_atoms": 0.231, "formation_energy_eV_per_atom": -1.059, "structure_is_from": "the Materials Project"}], "energy_above_that_mixture_meV_per_atom": 123}, "notes_on_the_results": {"notes": ["DFT reaches this structure both by itself and after a learned potential has taken the relaxation's first steps. No distortion of lower symmetry was looked for, except any that an order of spins or orbitals brings, so the crystal may be unstable against one.", "Through its 3 O, each Pd shares a corner with 1 Pd (Pd–O–Pd 168°). That count leaves out Rb.", "This is the lowest state found from 12 collinear starts. With the two compared states relaxed and with the full k-points, this state lies 201 meV per magnetic atom below parallel spins. Of the final runs with clear moments, the lowest is antiferromagnetic, with moments of up to 0.8 μB, and lies 199 meV per magnetic atom above the ground state. The atoms that count as magnetic here are half of the Pd.", "The band gap is direct, at Γ. The valence bands are as high at the zone-boundary point k = (0, 1, 0), to within 0.01 eV. The conduction bands are as low at a point near k = (0, 0.33, 0), to within 0.01 eV. Here k is in the reciprocal axes of the conventional cell.", "In our tests on compounds of Rh, Ir, Pd, Pt or Au with oxygen or a halogen, so narrow a gap in r²SCAN was typically 45 to 65% narrower than HSE06's, which may itself be too wide."]}, "run_times": {"relaxation_and_ground_state": ["The learned potential PET-MAD, first guess at the structure, which DFT may not use (13 atoms): 17 s on 4 vCPUs (Intel Xeon).", "r²SCAN single point, 10 runs (13 atoms): from 15 s (45 k-points, light settings) to 1.7 min (32 k-points, spin-polarised) on 4 vCPUs (Intel Xeon), summing to 6.6 min.", "r²SCAN single point, 16 runs (spin-polarised): from 16 s (13 atoms, 5×5×5 k-mesh, light settings) to 88 s (26 atoms, 90 k-points, light settings) on 16 vCPUs (Intel Xeon), summing to 10 min.", "r²SCAN relaxation, 5 runs (13 atoms): from 11 s (60 k-points, 10 steps) to 56 s (60 k-points, spin-polarised, 12 steps) on 16 vCPUs, summing to 2.6 min.", "r²SCAN single point with band energies (13 atoms, 84 k-points, bands at 132 k-points): 33 s on 16 vCPUs (Intel Xeon).", "r²SCAN single point with band energies (13 atoms, 84 k-points, bands at 19 k-points): 46 s on 4 vCPUs (Intel Xeon).", "Together these used 4.0 vCPU-hours."]}}